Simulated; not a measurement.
{"formula": "Nb3Pt", "space_group": "Pm-3n", "property": "surface energy and work function", "of": {"face": "(1 1 0)", "terminations": ["Nb, with Pt at 0.91 Å beneath it as cut", "Nb, with Nb at 0.91 Å and Pt at 1.83 Å beneath it as cut"]}, "method": {"name": "r²SCAN on a slab", "program": "dft", "known_error": "In our r²SCAN tests, work functions were 0.2 eV too low on average and up to 0.7 (37 faces of 16 crystals), and five elements' mean surface energies within 21% of measurement; compounds' are untested."}, "notes": ["The surface stress is rough: in our test on one face of a metal, it went from 0.8 to 1.9 N/m with the mesh and the thickness.", "The cut breaks 37.0 Nb–Nb (2.59 to 3.17 Å) and 21.2 Nb–Pt (2.89 Å) bonds per nm², for the two new faces together.", "The slab's two sides differ, so its energy and stress are their means, and any pair of numbers is in the order of the terminations.", "The slab is bare and stoichiometric. A learned potential (PET-OMat) chose its cut and starting positions, from which r²SCAN relaxed it, with its middle held. A reconstruction may have been missed, and no other thickness was tried.", "The values leave out spin–orbit coupling."], "values": {"mean_surface_energy_J_per_m2": 2.76, "work_function_eV": [3.7, 3.99], "mean_tensile_surface_stress_averaged_over_directions_N_per_m": 1.7, "outer_atoms_move_out_from_slab_middle_A": [{"Nb": -0.18}, {"Nb": -0.29}]}, "structure": {"cell": {"a": 5.171}, "sites": [["Nb", "6c", 0.25, 0, 0.5], ["Pt", "2a", 0, 0, 0]], "relaxed_in": "r²SCAN", "starting_structure": "a measured one from the Crystallography Open Database", "slab": {"atoms": 24, "thickness_A": 11.0, "surface_cell": {"a": 5.17, "b": 7.31, "gamma": 90.0}}}, "ground_state": {"method": "r²SCAN", "program": "dft", "energy_above_hull_meV_per_atom": 0, "magnetic_order": "none"}, "notes_on_the_results": {"notes": ["Another cut of this face gives 2.73 J/m²."]}, "run_times": {"this_property": ["The learned potential PET-OMat, first guess at the structure, which DFT may not use (8 atoms): 10 s on 4 vCPUs (AMD EPYC).", "The learned potential PET-OMat, screening and relaxations of candidate slabs, 3 runs (at most 112 atoms): from 44 s (1 face) to 3.0 min (8 faces) on 16 vCPUs (AMD EPYC), summing to 4.7 min.", "r²SCAN relaxation in a fixed cell, 6 runs (cell with vacuum): from 2.2 min (24 atoms, 35 k-points, 7 steps) to 19 min (48 atoms, 21 k-points, 7 steps) on 16 vCPUs, summing to 49 min.", "r²SCAN single point, 9 runs: from 12 s (16 atoms, 832 k-points) to 12 min (64 atoms, 40 k-points, cell with vacuum) on 16 vCPUs (AMD EPYC), summing to 24 min.", "r²SCAN single point, 3 runs (8 atoms): from 20 s (1,573 k-points) to 68 s (1,584 k-points) on 4 vCPUs (AMD EPYC), summing to 2.4 min.", "Together these used 21 vCPU-hours.", "These runs were for 6 cuts of its faces together."]}}